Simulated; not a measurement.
{"formula": "Al2CS", "space_group": "I-42d", "property": "doping limits", "method": {"name": "r²SCAN supercells of the charged native defects, at one k-point, corrected for their size, and set against HSE06's band edges", "program": "VASP 6.6.1, with our DFT code for the band edges and the permittivity, and pydefect 0.10.1 for the correction", "known_error": "Where two crystals' limits differed by 0.75 eV or more, the one with the lower value had reached the higher measured carrier density in 26 of 26 p-type pairs, mostly against three oxides, and 36 of 47 n-type ones, and in wide gaps the limits can be too hopeful by 0.7 eV or more."}, "notes": ["The limits are from vacancies of Al, C and S; interstitial Al, C and S; the antisites S on C, S on Al, C on Al, Al on S, C on S and Al on C. Net charges are in brackets, with any spin. With its electrons paired, each is taken at its usual charges, or, if it has none, at growing charges of both signs, up to one that is too great for it, and beyond 4 only as far as its ions' full charges lead. Unpaired electrons are tried where one of those states has a level for them. A listed state needn't be the defect's stable one anywhere in the gap, and at a high charge may include carriers that the host traps beside it. The supercell has 64 atoms, and its images lie 10.0 Å apart. There, at one mean-value k-point, away from Γ, VASP relaxed 79 defect structures with PBEsol, and then, with r²SCAN, each defect's best at each charge that it held. A relaxation stops, often at its first step in the second functional, once it is predicted to gain under 4 meV more in the first or 8 meV in the second, and that gain is counted. One that runs out of steps may have up to 50 meV left. The size correction (after Kumagai and Oba) uses a static permittivity of 8.9 to 10.4 by axis.", "A limit is the Fermi level at which the first of these native defects costs nothing, and says nothing of whether a dopant dissolves or is shallow.", "The remaining notes are on the crystal's structure and ground state.", "The gap in r²SCAN is typically 20 to 30% too narrow, by our tests."], "values": {"host_band_gap_eV": 2.52, "p_type_limit_above_valence_band_eV": 1.15, "n_type_limit_below_conduction_band_eV": -0.78, "growth_for_these_limits": "the best for each doping"}, "structure": {"cell": {"a": 5.015, "c": 9.68}, "sites": [["Al", "8d", 0.1762, 0.25, 0.125], ["C", "4a", 0, 0, 0], ["S", "4b", 0, 0, 0.5]], "relaxed_in": "r²SCAN", "starting_structure": "a calculated one from the Open Quantum Materials Database"}, "ground_state": {"method": "r²SCAN", "program": "our DFT code", "energy_above_hull_meV_per_atom": 0, "magnetic_order": "none"}, "notes_on_the_results": {"notes": ["Aligned by the mean electrostatic potential, HSE06's valence-band top lies 0.47 eV below r²SCAN's, and its conduction-band bottom 0.01 eV below r²SCAN's, whose gap is 2.07 eV with the supercell's settings. The chemical potentials are bounded by the crystal's competing phases, calculated in our DFT code with r²SCAN at 0 K. Any lower form of its own formula is ignored.", "p-type limit: 1.15 eV, counted from the valence-band top into the gap. With the Fermi level there, S on C (2+) costs nothing. This is in the growth that favours p-type doping most, with chemical potentials, counted from the elements at 0 K, of −0.39 eV for Al, 0.00 eV for C and −2.10 eV for S, in equilibrium with elemental C and solid Al₄C₃ from the Materials Project.", "In that growth, with the Fermi level at the valence-band top, the formation energies, in the order in which the donors would pin it, are −2.31 eV for S on C (2+), −1.63 eV for interstitial Al (3+), −0.57 eV for the S vacancy (2+), −0.63 eV for Al on S (3+), −0.40 eV for Al on S (4+, spin 1/2), −0.16 eV for the C vacancy (2+), 0.45 eV for Al on S (5+), 0.22 eV for interstitial C (2+), 0.33 eV for interstitial Al (2+, spin 1/2), 1.16 eV for interstitial C (4+), 1.13 eV for Al on S (2+, spin 1/2), 1.84 eV for interstitial C (3+, spin 1/2), 0.83 eV for the S vacancy (+, spin 1/2), 3.96 eV for S on Al (3+), 1.48 eV for the C vacancy (+, spin 1/2), 1.84 eV for C on Al (+), 3.98 eV for S on Al (2+, spin 1/2), 2.08 eV for interstitial C (+, spin 1/2), 3.31 eV for Al on S (+) and 4.58 eV for S on Al (+). Where a defect costs more at a greater charge, by these energies it never takes that charge with the Fermi level in the gap. S on C (2+) has 4 Al at 2.32 Å, where C had 4 Al at 1.95 Å.", "n-type limit: −0.78 eV, counted from the conduction-band bottom into the gap, and so inside the band. Only with the Fermi level there would C on S (2−) cost nothing. This is in the growth that favours n-type doping most, with chemical potentials, counted from the elements at 0 K, of 0.00 eV for Al, −0.63 eV for C and −2.24 eV for S, in equilibrium with elemental Al and solid Al₄CS₄ from our own calculations. The limit depends on how stable solid Al₄CS₄ really is, for which only a predicted structure was used.", "In that growth, with the Fermi level at the conduction-band bottom, the formation energies, in the order in which the acceptors would pin it, are 1.56 eV for C on S (2−), 5.07 eV for the Al vacancy (3−), 5.89 eV for Al on S (3−), 4.29 eV for the C vacancy (2−), 4.35 eV for the Al vacancy (2−, spin 1/2), 4.80 eV for Al on S (2−, spin 1/2), 2.47 eV for C on S (−, spin 1/2), 5.69 eV for interstitial C (2−), 6.32 eV for interstitial S (2−), 3.39 eV for the C vacancy (−, spin 1/2), 4.33 eV for Al on S (−, spin 1), 4.85 eV for Al on C (−), 6.12 eV for interstitial C (−, spin 1/2) and 6.83 eV for interstitial S (−, spin 1/2). Where a defect costs more at a greater charge, by these energies it never takes that charge with the Fermi level in the gap. C on S (2−) has 4 Al at 2.01 Å, where S had 4 Al at 2.38 Å.", "HSE06 often falls short in a gap this wide. DD-RSH-CAM, a hybrid whose exact exchange follows the crystal's screening in r²SCAN, puts the band edges 2.9 eV apart, by our DFT code and without spin–orbit coupling. With its edges in place of HSE06's, the same defects would give a p-type limit of 1.33 eV and an n-type limit of −0.57 eV. In our tests on four oxides and nitrides, published n-type limits lay within about 0.2 eV of DD-RSH-CAM's, and three p-type ones between the two hybrids'.", "The C vacancy (4+) and the C vacancy (3+) are left out, since each doesn't hold that charge here, and takes electrons from the valence band or from distant atoms. The S vacancy (2−), the S vacancy (−), the C vacancy (4−), the C vacancy (3−), interstitial C (4−) and interstitial C (3−) are left out, since each doesn't hold that charge here, and gives electrons to the conduction band or to distant atoms. Whether a defect holds a charge was tested only in PBEsol or r²SCAN, so a state that is left out might be held with the Fermi level between r²SCAN's band edge and HSE06's. A hole or an electron in a wide orbital that is made of a band's own states is taken to move with that band's edge from r²SCAN to HSE06. The formation energies above include that change, which is −0.01 eV for interstitial Al (2+, spin 1/2), −0.03 eV for the C vacancy (2−) and −0.01 eV for the C vacancy (−, spin 1/2). Far inside a band, a charge state that wasn't calculated can form first. So may one that the defect doesn't hold at the band's edge. Such a limit can therefore be too hopeful, by up to about 1 eV."]}, "run_times": {"this_property": ["Our DFT code, r²SCAN single point (8 atoms, 75 k-points): 3 s on 4 vCPUs (AMD EPYC 9R45).", "Our DFT code, HSE06 single point with band energies (8 atoms, 75 k-points, bands at 2 k-points): 16 s on 16 vCPUs (Intel Xeon).", "Our DFT code, r²SCAN single point with band energies (8 atoms, 147 k-points, bands at 4 k-points): 3 s on 4 vCPUs (AMD EPYC 9R45).", "Our DFT code, r²SCAN DFPT Γ-point phonons, permittivity and Born charges with their ground state (8 atoms, 128 k-points, further k-points of its own for the field's response): 12 s on 16 vCPUs (Intel Xeon).", "pydefect, finite-size charge corrections, 116 runs: 2 to 4 s each on 4 vCPUs, summing to 4.2 min.", "Our DFT code, r²SCAN DFPT permittivity and Born charges with their ground state (8 atoms, 128 k-points, further k-points of its own for the field's response): 10 s on 4 vCPUs (Intel Xeon 6975P-C).", "Our DFT code, RPA@r²SCAN dielectric matrix at one q-point with its ground state (8 atoms, 9 k-points, 1,092 empty bands, 150 eV screening cutoff): 9 s on 16 vCPUs (AMD EPYC).", "Our DFT code, DD-RSH-CAM single point (8 atoms, 75 k-points): 6 s on 16 vCPUs (AMD EPYC).", "Our DFT code, DD-RSH-CAM's screened stand-in single point with band energies (8 atoms, 75 k-points, bands at 2 k-points): 21 s on 16 vCPUs (Intel Xeon).", "Its runs, timed or not, include those on the perfect crystal, and any on an element, but not those behind its hull of competing phases."]}}